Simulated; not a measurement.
{"series": "Competing phases: rutile TiO₂ with 2 M for Ti and 2 interstitial Li in 8 formula units, in the lowest arrangement found, stress-free", "what_changes": "M", "about": "These values are gathered from the members' own records, and the series may have further members that aren't given here. A pair of members is compared in the methods that have both. The methods disagree on it if two put it in opposite orders, each by more than any stated margin, and it's otherwise too close to tell if one is within that margin. Signs are counted likewise. A percentage is null where the mean size is within the margin. Agreement between methods doesn't show that they're right.", "quantities": [{"quantity": "the anatase phase's energy over the rutile one's, in meV per formula unit", "methods_and_checks": ["DFT in VASP at 0 K, in small ordered cells, from structures that the learned potential PET-MAD proposed. Each functional has its own relaxations, but for HSE06, which is on the r²SCAN+rVV10 structures. Of the checks against measurements that bear on such cells, r²SCAN+rVV10 passed none and missed 1, as the members' records say. A doped cell is one arrangement in one shape of cell, either of which can decide the sign of a change. Every method here puts undoped anatase, brookite and α-PbO₂-type TiO₂ below rutile, though all three are measured to lie above it."], "members": [{"member": "Al", "note": "As the cell repeats, its added Al and Li atoms form endless sheets of sites under 4.7 Å apart, with the arrangement that is lowest in r²SCAN+rVV10 and the LDA. As the cell repeats, its added Al and Li atoms form an endless network of sites under 4.7 Å apart, with the arrangement that is lowest in PBEsol. The rutile cell ends in another form in PBEsol than in r²SCAN+rVV10 and the LDA, so their values are for different structures, in which some distances differ by about 1.8 Å or more, even at one volume. The functionals end in different forms of the rutile cell, whose framework's bonds number 48 in r²SCAN+rVV10, 44 in PBEsol and 48 in the LDA.", "r²SCAN+rVV10": -66.3, "PBEsol": -105.9, "LDA": -93.0, "HSE06": -126.7}, {"member": "Ga", "note": "As the cell repeats, its added Ga and Li atoms form endless sheets of sites under 4.7 Å apart. The rutile cell ends in another form in PBEsol than in r²SCAN+rVV10 and the LDA, so their values are for different structures, in which some distances differ by about 0.8 Å or more, even at one volume. The functionals end in different forms of the rutile cell, whose framework's bonds number 48 in r²SCAN+rVV10, 44 in PBEsol and 48 in the LDA. HSE06's energy for the rutile cell isn't for the form that r²SCAN+rVV10 kept, but for another of that functional's relaxed forms, which HSE06 puts 36 meV per formula unit lower.", "r²SCAN+rVV10": -33.6, "PBEsol": -62.9, "LDA": -62.1, "HSE06": -68.0}, {"member": "In", "note": "As the cell repeats, its added In and Li atoms form an endless network of sites under 4.7 Å apart.", "r²SCAN+rVV10": 68.3, "PBEsol": 22.3, "LDA": 41.9, "HSE06": 6.5}, {"member": "La", "note": "As the cell repeats, its added La and Li atoms form endless sheets of sites under 4.7 Å apart, with the arrangement that is lowest in r²SCAN+rVV10. As the cell repeats, its added La and Li atoms form endless rows of sites under 4.7 Å apart, with the arrangement that is lowest in PBEsol and the LDA. The rutile cell ends in a different form in each functional, so their values are for different structures, in which some distances differ by about 1.5 Å or more, even at one volume. The rutile cell is partly rebuilt, since in PBEsol its framework has 4 bonds that the ideal phase lacks. The rutile cell is partly rebuilt, since in the LDA its framework has 7 bonds that the ideal phase lacks. The rutile cell is at the edge of what counts as that phase, since in the LDA its bonds or its shape have changed by more than the search itself allowed. The functionals end in different forms of the rutile cell, whose framework's bonds number 42 in r²SCAN+rVV10, 46 in PBEsol and 51 in the LDA. The anatase cell is partly rebuilt, since its framework has 4 bonds that the ideal phase lacks. HSE06's energy for the rutile cell isn't for the form that r²SCAN+rVV10 kept, but for another of that functional's relaxed forms, which HSE06 puts 20 meV per formula unit lower.", "r²SCAN+rVV10": -160.1, "PBEsol": -161.1, "LDA": -182.0, "HSE06": -169.7}, {"member": "Sc", "note": "As the cell repeats, its added Sc and Li atoms form an endless network of sites under 4.7 Å apart.", "r²SCAN+rVV10": -15.2, "PBEsol": -61.7, "LDA": -45.4, "HSE06": -73.8}, {"member": "Y", "note": "As the cell repeats, its added Y and Li atoms form an endless network of sites under 4.7 Å apart. The anatase cell is partly rebuilt, since its framework has 2 bonds that the ideal phase lacks.", "r²SCAN+rVV10": -49.1, "PBEsol": -69.5, "LDA": -74.4, "HSE06": -86.0}], "agreement": {"margin": 1.5, "all methods": {"on_each_member's_sign": {"agree": 6, "disagree": 0}, "on_each_pair's_order": {"agree": 14, "disagree": 1}}, "PBEsol against r²SCAN+rVV10": {"on_each_member's_sign": {"agree": 6, "disagree": 0}, "on_each_pair's_order": {"agree": 14, "disagree": 0, "too_close_to_tell": 1}, "mean_difference": -30.5, "mean_absolute_difference_as_percent_of_the_mean_size": 46.6, "mean_absolute_difference_in_changes_between_members_as_percent_of_their_mean_size": 24.0}, "LDA against r²SCAN+rVV10": {"on_each_member's_sign": {"agree": 6, "disagree": 0}, "on_each_pair's_order": {"agree": 15, "disagree": 0}, "mean_difference": -26.5, "mean_absolute_difference_as_percent_of_the_mean_size": 40.5, "mean_absolute_difference_in_changes_between_members_as_percent_of_their_mean_size": 3.9}, "HSE06 against r²SCAN+rVV10": {"on_each_member's_sign": {"agree": 6, "disagree": 0}, "on_each_pair's_order": {"agree": 14, "disagree": 1}, "mean_difference": -43.6, "mean_absolute_difference_as_percent_of_the_mean_size": 66.7, "mean_absolute_difference_in_changes_between_members_as_percent_of_their_mean_size": 27.5}}}]}